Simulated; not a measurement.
{"subject": "Diffusion of one Ga adatom on W(211)", "series": ["Adatoms on W(211), in which the adatom changes", "Ga adatoms on metals' bcc (211) faces, in which the substrate's metal changes"], "substrate": "The cell has W₈₄ and one adatom, in 10.93 × 13.38 Å at 90°, and is 23.1 Å high. It was cut from the bcc crystal (a = 3.154 Å in PBEsol), with close-packed rows along x, and its lowest 36 atoms are held. The clean slab was relaxed in each semilocal method, also from one random shake, which found nothing lower by over 0.02 eV. No other reconstruction was tried, whatever the real face does.", "method": {"PBEsol": "Plane-wave PAW in the DFT code, with a cutoff of 420 eV (the middle of a smooth one), 3 × 3 k-points centred on Γ, Gaussian smearing of 0.15 eV extrapolated to zero, and a dipole correction. Sites and saddles were run without spin, unless a test of each found a lower magnetic state. Each site and saddle is converged to 0.03 eV/Å on DFT's own forces, and each saddle's DFT curvature along its path is negative or nearly zero, unless a doubt says otherwise. Forces had an SCF tolerance of 1e-6 eV an atom, which is looser than the default. Each energy had the default, and the program's search for lower electronic states. In a magnetic slab that search keeps the order of the slab's moments.", "r²SCAN+rVV10": "Converged in the same way at its own lattice constant (+0.2%), with a cutoff of 450 eV. Its points began at PBEsol's, and it had no search of its own for other sites or paths.", "RPBE": "Converged in the same way at its own lattice constant (+1.4%), with a cutoff of 420 eV. Its points began at PBEsol's, and it had no search of its own for other sites or paths.", "search": "The learned potential PET-MAD-S v1.6.0, corrected to this case's 15 PBEsol points, proposed the structures. From 9 unlike places it found 1 site and traced 2 paths between sites, and 2 exchanges with one surface atom, of which DFT followed the lowest if it came within about 0.6 eV of the hops. Every energy here is DFT's, but which sites a saddle joins, and the stability of each point in other directions, rest on that corrected potential. An exchange that DFT didn't follow can still end far below the adatom's lowest site.", "left_out": "The energies have no zero-point or thermal part, and no spin–orbit coupling. The cell is neutral, and the surface has no defects but those named."}, "known_errors": ["Against 87 measured barriers on flat faces, mostly of metals, r²SCAN+rVV10's median error is 26% (0.08 eV), more often too high than too low, which misses our mark of 20%. Between cases that share an adatom or a substrate and differ by over 0.1 eV, it has the right order in 169 of 186 pairs, with a mean error of 47% of the mean difference. The measurements have errors too, and those of different laboratories sometimes differ severalfold. On the 67 that all three have, the median errors are 25% in r²SCAN+rVV10, 26% in PBEsol and 19% in RPBE.", "Against 26 measured adsorption energies of metal atoms, nearly all on metals, r²SCAN+rVV10's median error is 26% (0.53 eV; always guessing the measured median gives 15%), and it binds too strongly in 21. That misses our mark of 10%.", "A harder search from other starts, begun on another potential, was made for 24 random cases of this sort. It changed none of 31 barriers by over 0.03 eV, and 2 more had a value in only one of the searches. Rearranged structures are only met by chance, and it met one over 0.1 eV below the usual search's lowest in 1 of those cases. In one its lowest site was 1.6 eV (20%) higher.", "In 15 random cases on flat metals, two more layers with a finer k-mesh and more vacuum changed barriers by a mean of 0.01 eV (2% of their mean size) and at most 0.03 eV, and adsorption energies by a mean of 0.04 eV (1% or less of their mean size) and at most 0.14 eV. In 1 case the larger cell gave no barrier. In one more the two cells' lowest sites were unlike structures, 2.8 eV apart.", "In 11 random cases on flat metals, a wider cell changed barriers by a mean of 0.01 eV (3% of their mean size) and at most 0.07 eV, and adsorption energies by a mean of 0.04 eV (1% of their mean size) and at most 0.11 eV. In one more the two cells' lowest sites were unlike structures, 1.1 eV apart."], "meanings": "An adsorption energy is from the clean slab and the free atom, and is negative where the atom binds. A barrier for hopping is the highest saddle on the lowest route that was found from the adatom's lowest site to a copy of it, less that site's energy. A structure counts as rearranged, and not as a site, if an atom of the slab has left its place, or if the adatom lies over 2 Å below where it would touch the slab from above (by covalent radii).", "doubts": ["Some of these results are doubtful; see the notes after them."], "energies_eV": {"barrier for hopping, in the easiest direction": {"PBEsol": 0.377, "r²SCAN+rVV10": 0.399, "RPBE": 0.314}, "barrier for hopping, in any other direction": {"PBEsol": 1.42, "r²SCAN+rVV10": 1.463, "RPBE": 1.148}, "adsorption energy": {"PBEsol": -4.454, "r²SCAN+rVV10": -4.477, "RPBE": -3.542}}, "agreement_between_methods": ["The barrier for hopping spans 0.085 eV among these 3 methods, or 23% of their mean size.", "The adsorption energy spans 0.935 eV among these 3 methods, or 22% of their mean size.", "They agree on the sign of each energy that more than one of them gives."], "rates_per_second": {"about": "At 25, 100, 250 and 400 °C, for crossing one copy of that saddle from the site that its barrier counts from, by transition-state theory with no tunnelling or recrossing. Every method takes PBEsol's prefactors, which treat the adatom alone, on a held slab, as a quantum harmonic oscillator. The prefactors haven't been checked against measurements, and an error of 0.1 eV in a barrier changes a rate 49-fold at 25 °C and 5.6-fold at 400 °C.", "hopping, in the easiest direction": {"prefactor": "2.7e12, 2.7e12, 2.7e12, 2.7e12 (from vibrations of 2.6, 4.1 and 5.0 THz at the site, and 4.1 and 4.9 THz across the saddle)", "PBEsol": "1.1e6, 2.2e7, 6.2e8, 4.0e9", "r²SCAN+rVV10": "4.8e5, 1.1e7, 3.8e8, 2.8e9", "RPBE": "1.3e7, 1.5e8, 2.5e9, 1.2e10", "fastest_over_slowest": "27, 14, 6.6, 4.3"}, "hopping, in any other direction": {"prefactor": "4.7e12, 4.6e12, 4.6e12, 4.6e12 (from vibrations of 2.6, 4.1 and 5.0 THz at the site, and 2.5 and 4.6 THz across the saddle)", "PBEsol": "4.6e-12, 3.1e-7, 9.6e-2, 1.1e2", "r²SCAN+rVV10": "8.7e-13, 8.1e-8, 3.7e-2, 5.1e1", "RPBE": "1.8e-7, 1.4e-3, 4.0e1, 1.2e4", "fastest_over_slowest": "2.1e5, 1.8e4, 1.1e3, 2.3e2"}}, "routes_in_PBEsol": {"barrier for hopping, in the easiest direction": "The route runs along the close-packed rows. On the corrected potential the route has 1 move, of 2.7 Å, and advances by (-2.7, 0.0) Å.", "barrier for hopping, in any other direction": "The route runs across the close-packed rows. On the corrected potential the route has 1 move, of 4.5 Å, and advances by (0.0, -4.5) Å."}, "sites_and_saddles_in_PBEsol": {"lowest site": {"nearest_neighbours_A": "1 W at 2.62, 2 W at 2.68, 1 W at 2.95, 2 W at 3.10", "height_over_the_clean_slab's_outermost_atom_A": 1.24, "most_displaced_atom_of_the_slab": "W, by 0.13 Å", "adatom's_Bader_charge_e": -0.13, "adatom's_Hirshfeld_moment_muB": 0.0, "change_in_the_work_function_eV": 0.1, "atoms_around_the_adatom_A": "Ga 0.00 0.00 0.00; W 0.94 0.00 -2.45; W -0.87 2.23 -1.21; W -0.87 -2.23 -1.21; W -1.84 0.00 -2.31; W 1.85 -2.17 -1.22; W 1.85 2.17 -1.22"}, "saddle of the hop in the easiest direction": {"energy_over_the_lowest_site_eV": 0.377, "nearest_neighbours_A": "1 W at 2.66, 2 W at 2.67", "height_over_the_clean_slab's_outermost_atom_A": 1.43, "most_displaced_atom_of_the_slab": "W, by 0.10 Å", "adatom's_Bader_charge_e": -0.04, "adatom's_Hirshfeld_moment_muB": 0.0, "change_in_the_work_function_eV": 0.11, "adatom's_rough_share_of_the_motion_along_the_path": 0.97, "atoms_around_the_adatom_A": "Ga 0.00 0.00 0.00; W -0.45 0.00 -2.62; W 0.52 2.21 -1.40; W 0.52 -2.21 -1.40; W -2.17 2.21 -1.40; W -2.17 -2.21 -1.40; W 2.30 0.00 -2.54; W -3.17 0.00 -2.53; W 3.26 2.22 -1.43; W 3.26 -2.22 -1.43"}, "saddle of the hop in another direction": {"energy_over_the_lowest_site_eV": 1.42, "nearest_neighbours_A": "1 W at 2.61, 1 W at 2.65", "height_over_the_clean_slab's_outermost_atom_A": 2.24, "most_displaced_atom_of_the_slab": "W, by 0.04 Å", "adatom's_Bader_charge_e": 0.04, "adatom's_Hirshfeld_moment_muB": 0.0, "change_in_the_work_function_eV": 0.01, "adatom's_rough_share_of_the_motion_along_the_path": 1.0, "atoms_around_the_adatom_A": "Ga 0.00 0.00 0.00; W 1.35 0.00 -2.23; W -1.42 0.00 -2.23; W 0.32 2.23 -3.34; W 0.32 -2.23 -3.34; W 4.05 0.00 -2.21"}}, "clean_surface": {"work_function_eV": {"PBEsol": 4.35, "r²SCAN+rVV10": 4.4, "RPBE": 4.12}, "top_layer's_d_band_centre_from_the_Fermi_level_eV": {"PBEsol": {"W": -0.02}}, "largest_Hirshfeld_moment_of_an_atom_muB": {"PBEsol": 0.0, "r²SCAN+rVV10": 0.44, "RPBE": 0.0}}, "free_atom": {"moment_muB": {"PBEsol": 1.0, "r²SCAN+rVV10": 1.0, "RPBE": 1.0}}, "notes_on_the_results": {"doubts": ["For the lowest site, saddle of the hop in another direction and clean slab, the program warned in r²SCAN+rVV10 that it couldn't confirm the electronic state as the lowest.", "The clean slab is magnetic in r²SCAN+rVV10 (up to 0.44 μB on an atom), but not in PBEsol and RPBE. That magnetism may be an error of the functional, which its values then carry."]}, "run_times": ["r²SCAN+rVV10 relaxation of a bulk metal in the DFT code (1 atoms): 9 s on 8 vCPUs (AMD EPYC).", "r²SCAN+rVV10 relaxation of a clean slab (84 atoms): 4,214 s on 16 vCPUs (AMD EPYC).", "PBEsol relaxation of a bulk metal in the DFT code (1 atoms): 8 s on 8 vCPUs (AMD EPYC).", "PBEsol relaxation of a clean slab, 2 runs (84 atoms): 179 to 301 s each on 16 vCPUs (AMD EPYC).", "search for sites and paths on the learned potential PET-MAD-S v1.6.0 (85 atoms): 79 s on 8 vCPUs (Intel Xeon).", "PBEsol single points that steer the search in the DFT code, 2 runs (85 atoms): 13 to 22 s each on one H100.", "search for sites and paths on the learned potential PET-MAD-S v1.6.0, corrected to the DFT points so far, 2 runs (85 atoms): 224 to 297 s each on 8 vCPUs (AMD EPYC).", "PBEsol points that settle a minimum, and its search for lower states, in the DFT code (85 atoms): 43 s on one H100.", "PBEsol points that settle a saddle, and its search for lower states, in the DFT code, 2 runs (85 atoms): 37 to 52 s each on one H100.", "PBEsol single point of a clean slab, with the search for lower states, in the DFT code (84 atoms): 324 s on 16 vCPUs (AMD EPYC).", "PBEsol states of a free atom in the DFT code (1 atoms): 41 s on 8 vCPUs (AMD EPYC).", "PBEsol single points for the adatom's vibrations in the DFT code, 3 runs (85 atoms): 23 to 24 s each on one H100.", "r²SCAN+rVV10 single point of a clean slab, with the search for lower states, in the DFT code (84 atoms): 3,521 s on 16 vCPUs (AMD EPYC).", "r²SCAN+rVV10 states of a free atom in the DFT code (1 atoms): 423 s on 8 vCPUs (Intel Xeon).", "r²SCAN+rVV10 points that settle a minimum, and its search for lower states, in the DFT code (85 atoms): 123 s on one H100.", "r²SCAN+rVV10 points that settle a saddle, and its search for lower states, in the DFT code, 2 runs (85 atoms): 118 to 213 s each on one H100.", "RPBE relaxation of a bulk metal in the DFT code (1 atoms): 7 s on 8 vCPUs (AMD EPYC).", "RPBE relaxation of a clean slab, 2 runs (84 atoms): 270 to 388 s each on 16 vCPUs (AMD EPYC).", "RPBE single point of a clean slab, with the search for lower states, in the DFT code (84 atoms): 469 s on 16 vCPUs (AMD EPYC).", "RPBE states of a free atom in the DFT code (1 atoms): 42 s on 8 vCPUs (AMD EPYC).", "RPBE points that settle a minimum, and its search for lower states, in the DFT code (85 atoms): 45 s on one H100.", "RPBE points that settle a saddle, and its search for lower states, in the DFT code, 2 runs (85 atoms): 43 to 45 s each on one H100."]}